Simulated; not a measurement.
{"material": "amorphous Si₀.₇Y₀.₃O₁.₈₅ on GaN", "family": "amorphous insulators on GaN and silicon carbide", "design": {"channel": "GaN", "host": "Si", "guest": "Y", "share": 0.3, "nitrogen": 0}, "what": "one periodic stack of amorphous Si₀.₇Y₀.₃O₁.₈₅ and GaN(0001), with two interfaces", "formula": "Ga120Y12H18N120O83Si28", "method": "Quenched from the melt with the learned potential PET-MAD, and partly relaxed in r²SCAN with the channel's inner planes held. The barriers use this stack's line-up, HSE06 edges for the channel, and dielectric-dependent PBE0 edges for the vibrating glass. The channel is two mirrored halves, whose backs are capped with hydrogen and face each other across a gap.", "check_against_measurements": {"summary": "Barriers for holes were compared with 18 photoemission values from three groups, mostly of simple oxides on GaN. A change of insulator within one group's values was 0.63 eV off, against 1.03 eV for predicting no change, but among the metal oxides alone it was hardly better than predicting no change. Barriers for electrons failed the same check (1.6 eV off, no better than no change), and oxynitrides, the interface's own dipole and the other properties are unchecked.", "properties": {"barrier for holes": {"bar": "missed, with an error in a change of 0.63 eV, where 0.5 was allowed and predicting no change gives 1.03", "least_change_taken_as_resolved": "0.65 eV"}}, "failed": {"barrier for electrons": "an error in a change of 1.63 eV, against a bar of 0.50 and 1.60 for predicting no change"}}, "caveats": ["The hybrid's gaps of these glasses can miss those of real films by about 2 eV either way. Silica's is 9.9 eV against a measured 8.9 (Afanas'ev and Stesmans, 2000), and MgO's barriers on GaN are 2.3 eV for holes and 0.1 for electrons, against a measured 1.2 and 2.8 (Supardan and colleagues, 2019)."], "caution": "Some of these results are doubtful; see the notes after them.", "against_photoemission": "This very pair wasn't compared. In the check's SiO₂ on GaN, the barrier for holes is within 0.1 eV of the median of 2 series of measurements (whose values span 1.2 eV). This design may miss by another amount.", "quench_ps": 13.8, "barriers_ev": {"electrons": 3.771, "holes": 0.888}, "r2scan_gap_at_one_k_point_ev": 1.931, "largest_force_left_ev_angstrom": 0.061, "structure_from_learned_potential": {"lattice_angstrom": [[9.567, 5.524, 0.0], [-9.567, 5.524, 0.0], [0.0, 0.0, 46.179]], "sites_fractional": [["Ga", 0.9893, 0.4895, 0.6065], ["Ga", 0.1606, 0.8269, 0.6096], ["Ga", 0.0101, 0.997, 0.6056], ["Ga", 0.1598, 0.3225, 0.608], ["Ga", 0.3337, 0.6632, 0.6067], ["Ga", 0.3345, 0.1693, 0.6047], ["Ga", 0.4984, 0.499, 0.6051], ["Ga", 0.6667, 0.8293, 0.6061], ["Ga", 0.5007, 0.9979, 0.6067], ["Ga", 0.6642, 0.3312, 0.6064], ["Ga", 0.8334, 0.6623, 0.6066], ["Ga", 0.8277, 0.1586, 0.6108], ["N", 0.1642, 0.6613, 0.5952], ["N", 0.3296, 0.9946, 0.5958], ["N", 0.169, 0.1671, 0.5907], ["N", 0.3251, 0.4936, 0.594], ["N", 0.4988, 0.8276, 0.5929], ["N", 0.5001, 0.3347, 0.5918], ["N", 0.6694, 0.6663, 0.593], ["N", 0.837, 0.9969, 0.5956], ["N", 0.6675, 0.1639, 0.5936], ["N", 0.8283, 0.4957, 0.5919], ["N", 0.0005, 0.8261, 0.5926], ["N", 0.9934, 0.3244, 0.5951], ["Ga", 0.1662, 0.6662, 0.5517], ["Ga", 0.3322, 0.9987, 0.5517], ["Ga", 0.1671, 0.1674, 0.5499], ["Ga", 0.3314, 0.4985, 0.5513], ["Ga", 0.4998, 0.8324, 0.5508], ["Ga", 0.5006, 0.3338, 0.5503], ["Ga", 0.6679, 0.667, 0.5508], ["Ga", 0.8343, 0.0005, 0.5519], ["Ga", 0.6678, 0.1669, 0.5515], ["Ga", 0.8323, 0.4996, 0.5506], ["Ga", 0.0004, 0.8322, 0.5508], ["Ga", 0.9988, 0.3314, 0.552], ["N", 0.0, 0.5, 0.5375], ["N", 0.1667, 0.8333, 0.5375], ["N", 0.0, 0.0, 0.5375], ["N", 0.1667, 0.3333, 0.5375], ["N", 0.3333, 0.6667, 0.5375], ["N", 0.3333, 0.1667, 0.5375], ["N", 0.5, 0.5, 0.5375], ["N", 0.6667, 0.8333, 0.5375], ["N", 0.5, 0.0, 0.5375], ["N", 0.6667, 0.3333, 0.5375], ["N", 0.8333, 0.6667, 0.5375], ["N", 0.8333, 0.1667, 0.5375], ["Ga", 0.0, 0.5, 0.4951], ["Ga", 0.1667, 0.8333, 0.4951], ["Ga", 0.0, 0.0, 0.4951], ["Ga", 0.1667, 0.3333, 0.4951], ["Ga", 0.3333, 0.6667, 0.4951], ["Ga", 0.3333, 0.1667, 0.4951], ["Ga", 0.5, 0.5, 0.4951], ["Ga", 0.6667, 0.8333, 0.4951], ["Ga", 0.5, 0.0, 0.4951], ["Ga", 0.6667, 0.3333, 0.4951], ["Ga", 0.8333, 0.6667, 0.4951], ["Ga", 0.8333, 0.1667, 0.4951], ["N", 0.1667, 0.6667, 0.4812], ["N", 0.3333, 1.0, 0.4812], ["N", 0.1667, 0.1667, 0.4812], ["N", 0.3333, 0.5, 0.4812], ["N", 0.5, 0.8333, 0.4812], ["N", 0.5, 0.3333, 0.4812], ["N", 0.6667, 0.6667, 0.4812], ["N", 0.8333, 1.0, 0.4812], ["N", 0.6667, 0.1667, 0.4812], ["N", 0.8333, 0.5, 0.4812], ["N", 0.0, 0.8333, 0.4812], ["N", 1.0, 0.3333, 0.4812], ["Ga", 0.1667, 0.6667, 0.4389], ["Ga", 0.3333, 1.0, 0.4389], ["Ga", 0.1667, 0.1667, 0.4389], ["Ga", 0.3333, 0.5, 0.4389], ["Ga", 0.5, 0.8333, 0.4389], ["Ga", 0.5, 0.3333, 0.4389], ["Ga", 0.6667, 0.6667, 0.4389], ["Ga", 0.8333, 1.0, 0.4389], ["Ga", 0.6667, 0.1667, 0.4389], ["Ga", 0.8333, 0.5, 0.4389], ["Ga", 0.0, 0.8333, 0.4389], ["Ga", 1.0, 0.3333, 0.4389], ["N", 0.0, 0.5, 0.425], ["N", 0.1667, 0.8333, 0.425], ["N", 0.0, 0.0, 0.425], ["N", 0.1667, 0.3333, 0.425], ["N", 0.3333, 0.6667, 0.425], ["N", 0.3333, 0.1667, 0.425], ["N", 0.5, 0.5, 0.425], ["N", 0.6667, 0.8333, 0.425], ["N", 0.5, 0.0, 0.425], ["N", 0.6667, 0.3333, 0.425], ["N", 0.8333, 0.6667, 0.425], ["N", 0.8333, 0.1667, 0.425], ["Ga", 0.0, 0.5, 0.3826], ["Ga", 0.1667, 0.8333, 0.3826], ["Ga", 0.0, 0.0, 0.3826], ["Ga", 0.1667, 0.3333, 0.3826], ["Ga", 0.3333, 0.6667, 0.3826], ["Ga", 0.3333, 0.1667, 0.3826], ["Ga", 0.5, 0.5, 0.3826], ["Ga", 0.6667, 0.8333, 0.3826], ["Ga", 0.5, 0.0, 0.3826], ["Ga", 0.6667, 0.3333, 0.3826], ["Ga", 0.8333, 0.6667, 0.3826], ["Ga", 0.8333, 0.1667, 0.3826], ["N", 0.1667, 0.6667, 0.3688], ["N", 0.3333, 1.0, 0.3688], ["N", 0.1667, 0.1667, 0.3688], ["N", 0.3333, 0.5, 0.3688], ["N", 0.5, 0.8333, 0.3688], ["N", 0.5, 0.3333, 0.3688], ["N", 0.6667, 0.6667, 0.3688], ["N", 0.8333, 1.0, 0.3688], ["N", 0.6667, 0.1667, 0.3688], ["N", 0.8333, 0.5, 0.3688], ["N", 0.0, 0.8333, 0.3688], ["N", 1.0, 0.3333, 0.3688], ["H", 0.3333, 1.0, 0.3467], ["H", 0.1667, 0.1667, 0.3467], ["H", 0.3333, 0.5, 0.3467], ["H", 0.5, 0.8333, 0.3467], ["H", 0.6667, 0.6667, 0.3467], ["H", 0.6667, 0.1667, 0.3467], ["H", 0.8333, 0.5, 0.3467], ["H", 0.0, 0.8333, 0.3467], ["H", 1.0, 0.3333, 0.3467], ["Ga", 0.0065, 0.5055, 0.997], ["Ga", 0.165, 0.8436, 0.9982], ["Ga", 0.9944, 0.9933, 0.0024], ["Ga", 0.1762, 0.3359, 0.0026], ["Ga", 0.334, 0.6681, 0.0039], ["Ga", 0.3387, 0.1695, 0.9978], ["Ga", 0.4898, 0.4969, 0.9987], ["Ga", 0.6667, 0.8319, 0.0049], ["Ga", 0.5005, 0.9978, 0.0009], ["Ga", 0.6667, 0.335, 0.9994], ["Ga", 0.8304, 0.6638, 0.9984], ["Ga", 0.8355, 0.1652, 0.9991], ["N", 0.1669, 0.6751, 0.0127], ["N", 0.3352, 0.0018, 0.0131], ["N", 0.1659, 0.1592, 0.0134], ["N", 0.3358, 0.5052, 0.0173], ["N", 0.5023, 0.8368, 0.0165], ["N", 0.4989, 0.3331, 0.0134], ["N", 0.6667, 0.6645, 0.0141], ["N", 0.8326, 0.0022, 0.0161], ["N", 0.6686, 0.1685, 0.0123], ["N", 0.8364, 0.4997, 0.0124], ["N", 0.9949, 0.8262, 0.0143], ["N", 0.0035, 0.3352, 0.0117], ["Ga", 0.1658, 0.668, 0.0556], ["Ga", 0.3331, 0.0001, 0.0557], ["Ga", 0.1673, 0.1652, 0.0561], ["Ga", 0.3349, 0.5009, 0.0579], ["Ga", 0.5002, 0.834, 0.0577], ["Ga", 0.4994, 0.3332, 0.0556], ["Ga", 0.6669, 0.6652, 0.0562], ["Ga", 0.8336, 0.001, 0.0574], ["Ga", 0.6671, 0.1672, 0.0556], ["Ga", 0.8341, 0.5003, 0.0553], ["Ga", 0.999, 0.8312, 0.0563], ["Ga", 0.0004, 0.3341, 0.0554], ["N", 0.0, 0.5, 0.0701], ["N", 0.1667, 0.8333, 0.0701], ["N", 0.0, 0.0, 0.0701], ["N", 0.1667, 0.3333, 0.0701], ["N", 0.3333, 0.6667, 0.0701], ["N", 0.3333, 0.1667, 0.0701], ["N", 0.5, 0.5, 0.0701], ["N", 0.6667, 0.8333, 0.0701], ["N", 0.5, 0.0, 0.0701], ["N", 0.6667, 0.3333, 0.0701], ["N", 0.8333, 0.6667, 0.0701], ["N", 0.8333, 0.1667, 0.0701], ["Ga", 0.0, 0.5, 0.1125], ["Ga", 0.1667, 0.8333, 0.1125], ["Ga", 0.0, 0.0, 0.1125], ["Ga", 0.1667, 0.3333, 0.1125], ["Ga", 0.3333, 0.6667, 0.1125], ["Ga", 0.3333, 0.1667, 0.1125], ["Ga", 0.5, 0.5, 0.1125], ["Ga", 0.6667, 0.8333, 0.1125], ["Ga", 0.5, 0.0, 0.1125], ["Ga", 0.6667, 0.3333, 0.1125], ["Ga", 0.8333, 0.6667, 0.1125], ["Ga", 0.8333, 0.1667, 0.1125], ["N", 0.1667, 0.6667, 0.1263], ["N", 0.3333, 1.0, 0.1263], ["N", 0.1667, 0.1667, 0.1263], ["N", 0.3333, 0.5, 0.1263], ["N", 0.5, 0.8333, 0.1263], ["N", 0.5, 0.3333, 0.1263], ["N", 0.6667, 0.6667, 0.1263], ["N", 0.8333, 1.0, 0.1263], ["N", 0.6667, 0.1667, 0.1263], ["N", 0.8333, 0.5, 0.1263], ["N", 0.0, 0.8333, 0.1263], ["N", 1.0, 0.3333, 0.1263], ["Ga", 0.1667, 0.6667, 0.1687], ["Ga", 0.3333, 1.0, 0.1687], ["Ga", 0.1667, 0.1667, 0.1687], ["Ga", 0.3333, 0.5, 0.1687], ["Ga", 0.5, 0.8333, 0.1687], ["Ga", 0.5, 0.3333, 0.1687], ["Ga", 0.6667, 0.6667, 0.1687], ["Ga", 0.8333, 1.0, 0.1687], ["Ga", 0.6667, 0.1667, 0.1687], ["Ga", 0.8333, 0.5, 0.1687], ["Ga", 0.0, 0.8333, 0.1687], ["Ga", 1.0, 0.3333, 0.1687], ["N", 0.0, 0.5, 0.1826], ["N", 0.1667, 0.8333, 0.1826], ["N", 0.0, 0.0, 0.1826], ["N", 0.1667, 0.3333, 0.1826], ["N", 0.3333, 0.6667, 0.1826], ["N", 0.3333, 0.1667, 0.1826], ["N", 0.5, 0.5, 0.1826], ["N", 0.6667, 0.8333, 0.1826], ["N", 0.5, 0.0, 0.1826], ["N", 0.6667, 0.3333, 0.1826], ["N", 0.8333, 0.6667, 0.1826], ["N", 0.8333, 0.1667, 0.1826], ["Ga", 0.0, 0.5, 0.225], ["Ga", 0.1667, 0.8333, 0.225], ["Ga", 0.0, 0.0, 0.225], ["Ga", 0.1667, 0.3333, 0.225], ["Ga", 0.3333, 0.6667, 0.225], ["Ga", 0.3333, 0.1667, 0.225], ["Ga", 0.5, 0.5, 0.225], ["Ga", 0.6667, 0.8333, 0.225], ["Ga", 0.5, 0.0, 0.225], ["Ga", 0.6667, 0.3333, 0.225], ["Ga", 0.8333, 0.6667, 0.225], ["Ga", 0.8333, 0.1667, 0.225], ["N", 0.1667, 0.6667, 0.2388], ["N", 0.3333, 1.0, 0.2388], ["N", 0.1667, 0.1667, 0.2388], ["N", 0.3333, 0.5, 0.2388], ["N", 0.5, 0.8333, 0.2388], ["N", 0.5, 0.3333, 0.2388], ["N", 0.6667, 0.6667, 0.2388], ["N", 0.8333, 1.0, 0.2388], ["N", 0.6667, 0.1667, 0.2388], ["N", 0.8333, 0.5, 0.2388], ["N", 0.0, 0.8333, 0.2388], ["N", 1.0, 0.3333, 0.2388], ["H", 0.3333, 1.0, 0.2609], ["H", 0.1667, 0.1667, 0.2609], ["H", 0.3333, 0.5, 0.2609], ["H", 0.5, 0.8333, 0.2609], ["H", 0.6667, 0.6667, 0.2609], ["H", 0.6667, 0.1667, 0.2609], ["H", 0.8333, 0.5, 0.2609], ["H", 0.0, 0.8333, 0.2609], ["H", 1.0, 0.3333, 0.2609], ["O", 0.6832, 0.1662, 0.8111], ["O", 0.2996, 0.5762, 0.7358], ["Si", 0.7163, 0.3025, 0.8277], ["Si", 0.2745, 0.7095, 0.7347], ["O", 0.2887, 0.3648, 0.971], ["O", 0.6384, 0.8276, 0.6491], ["O", 0.6639, 0.3488, 0.9587], ["O", 0.9684, 0.4512, 0.9037], ["Y", 0.6674, 0.8791, 0.7382], ["Si", 0.4872, 0.8608, 0.8464], ["O", 0.718, 0.611, 0.7254], ["O", 0.522, 0.4635, 0.8077], ["O", 0.3619, 0.7371, 0.8663], ["O", 0.9775, 0.6398, 0.8512], ["O", 0.4314, 0.971, 0.8396], ["Y", 0.5428, 0.1375, 0.9256], ["O", 0.0363, 0.5359, 0.9583], ["O", 0.7878, 0.1177, 0.6512], ["Y", 0.6282, 0.7012, 0.8067], ["O", 0.1507, 0.1585, 0.9385], ["Si", 0.4975, 0.8164, 0.9515], ["O", 0.4398, 0.2201, 0.8958], ["Si", 0.8727, 0.3028, 0.887], ["O", 0.0727, 0.0294, 0.7905], ["O", 0.3765, 0.6784, 0.9658], ["O", 0.0711, 0.5073, 0.8134], ["Y", 0.4767, 0.0446, 0.7177], ["O", 0.929, 0.568, 0.6941], ["O", 0.8277, 0.9353, 0.9176], ["O", 0.3641, 0.6794, 0.6519], ["O", 0.9417, 0.2092, 0.8827], ["O", 0.7181, 0.2209, 0.8999], ["O", 0.1164, 0.6352, 0.7461], ["Si", 0.9553, 0.6113, 0.6608], ["O", 0.7, 0.2437, 0.7142], ["Y", 0.0651, 0.4265, 0.7698], ["O", 0.5383, 0.4033, 0.687], ["Si", 0.1594, 0.0401, 0.7196], ["Si", 0.3556, 0.7835, 0.8992], ["O", 0.1007, 0.895, 0.8348], ["Si", 0.6692, 0.4935, 0.9473], ["O", 0.511, 0.9734, 0.6448], ["Si", 0.4974, 0.2721, 0.6659], ["O", 0.1226, 0.2537, 0.6455], ["O", 0.0164, 0.7681, 0.7825], ["O", 0.5029, 0.8102, 0.814], ["Si", 0.9855, 0.1534, 0.7374], ["O", 0.2898, 0.764, 0.7002], ["Si", 0.4798, 0.3607, 0.8349], ["O", 0.1293, 0.1452, 0.7402], ["O", 0.7882, 0.8926, 0.7791], ["O", 0.3632, 0.3938, 0.9151], ["Si", 0.4821, 0.3839, 0.8969], ["O", 0.306, 0.0771, 0.7341], ["O", 0.9191, 0.9357, 0.9657], ["Si", 0.093, 0.5148, 0.9276], ["Si", 0.3887, 0.5226, 0.7548], ["Si", 0.8149, 0.9789, 0.9497], ["O", 0.6049, 0.9479, 0.6954], ["Si", 0.1803, 0.1522, 0.6562], ["O", 0.3857, 0.9437, 0.8997], ["Si", 0.945, 0.7686, 0.8479], ["O", 0.5348, 0.6441, 0.6951], ["O", 0.2834, 0.9964, 0.7914], ["O", 0.4421, 0.4359, 0.7344], ["O", 0.8133, 0.741, 0.8293], ["O", 0.5564, 0.5219, 0.9622], ["Si", 0.2255, 0.661, 0.6724], ["Si", 0.2368, 0.3307, 0.9379], ["Si", 0.7035, 0.2378, 0.7501], ["O", 0.3507, 0.2359, 0.6444], ["O", 0.8491, 0.3715, 0.7592], ["Si", 0.5694, 0.5215, 0.7109], ["O", 0.6617, 0.0684, 0.7541], ["Y", 0.9376, 0.6784, 0.7391], ["O", 0.4982, 0.9621, 0.9605], ["O", 0.8551, 0.36, 0.8528], ["O", 0.5064, 0.5499, 0.6427], ["Y", 0.3258, 0.2146, 0.7742], ["O", 0.0488, 0.878, 0.7186], ["O", 0.1331, 0.5021, 0.679], ["O", 0.4897, 0.7957, 0.9173], ["O", 0.4398, 0.1252, 0.6802], ["O", 0.3676, 0.1444, 0.9568], ["O", 0.9024, 0.0543, 0.8262], ["O", 0.1384, 0.9092, 0.9609], ["O", 0.627, 0.3176, 0.6445], ["Y", 0.9092, 0.3482, 0.6902], ["O", 0.5856, 0.2997, 0.8432], ["Y", 0.3105, 0.0442, 0.8636], ["O", 0.4008, 0.8486, 0.7493], ["Si", 0.117, 0.9108, 0.7982], ["O", 0.8218, 0.6337, 0.9558], ["O", 0.2113, 0.6671, 0.9147], ["Si", 0.9222, 0.0301, 0.7936], ["O", 0.8689, 0.0196, 0.7211], ["O", 0.8287, 0.1246, 0.9597], ["O", 0.1045, 0.0033, 0.6391], ["O", 0.6563, 0.8505, 0.9627], ["O", 0.1341, 0.7216, 0.6527], ["Si", 0.9508, 0.5109, 0.8307], ["Si", 0.6405, 0.9809, 0.662], ["O", 0.3349, 0.215, 0.8294], ["Y", 0.8452, 0.9959, 0.8697], ["O", 0.956, 0.1671, 0.7725], ["Si", 0.5105, 0.6699, 0.6618], ["O", 0.5475, 0.2082, 0.762], ["O", 0.2731, 0.4037, 0.7756], ["O", 0.9267, 0.4655, 0.6445], ["O", 0.5295, 0.6653, 0.7637], ["O", 0.1714, 0.9809, 0.9086], ["O", 0.4852, 0.444, 0.8648], ["O", 0.1423, 0.3996, 0.9309], ["O", 0.8073, 0.4549, 0.8118], ["O", 0.9268, 0.8256, 0.8788], ["Si", 0.2172, 0.0532, 0.9402], ["O", 0.8732, 0.6784, 0.6454], ["Y", 0.9514, 0.8218, 0.9249], ["Y", 0.4901, 0.9988, 0.7914], ["O", 0.6364, 0.4752, 0.9126], ["O", 0.1796, 0.1251, 0.6895], ["O", 0.0149, 0.301, 0.7246], ["O", 0.6315, 0.9163, 0.8631]]}, "structure_after_r2scan": {"lattice_angstrom": [[9.567, 5.524, 0.0], [-9.567, 5.524, 0.0], [0.0, 0.0, 46.179]], "sites_fractional": [["Ga", 0.9896, 0.4906, 0.6078], ["Ga", 0.164, 0.827, 0.6096], ["Ga", 0.0107, 0.9998, 0.6072], ["Ga", 0.1617, 0.327, 0.6079], ["Ga", 0.3352, 0.6646, 0.6067], ["Ga", 0.3345, 0.1722, 0.6057], ["Ga", 0.4996, 0.4991, 0.6054], ["Ga", 0.6683, 0.8305, 0.6063], ["Ga", 0.5028, 0.9999, 0.608], ["Ga", 0.6647, 0.3335, 0.6069], ["Ga", 0.8356, 0.665, 0.6069], ["Ga", 0.8302, 0.16, 0.6103], ["N", 0.1653, 0.6614, 0.5952], ["N", 0.3318, 0.9976, 0.5964], ["N", 0.1691, 0.1685, 0.5913], ["N", 0.3278, 0.4963, 0.5937], ["N", 0.5003, 0.83, 0.5931], ["N", 0.5, 0.3349, 0.5916], ["N", 0.6708, 0.6675, 0.5931], ["N", 0.838, 0.997, 0.595], ["N", 0.6681, 0.1662, 0.594], ["N", 0.8301, 0.4977, 0.5923], ["N", 0.0047, 0.831, 0.5932], ["N", 0.9943, 0.3271, 0.5949], ["Ga", 0.1661, 0.6659, 0.5519], ["Ga", 0.3327, 0.9993, 0.5522], ["Ga", 0.167, 0.1673, 0.5504], ["Ga", 0.3317, 0.4988, 0.5514], ["Ga", 0.5, 0.8329, 0.5511], ["Ga", 0.5005, 0.3337, 0.5504], ["Ga", 0.6681, 0.6672, 0.551], ["Ga", 0.8347, 0.0004, 0.552], ["Ga", 0.6676, 0.1672, 0.5519], ["Ga", 0.8325, 0.4997, 0.551], ["Ga", 0.001, 0.8333, 0.5514], ["Ga", 0.9988, 0.332, 0.5522], ["N", 0.0, 0.5, 0.5375], ["N", 0.1667, 0.8333, 0.5375], ["N", 0.0, 0.0, 0.5375], ["N", 0.1667, 0.3333, 0.5375], ["N", 0.3333, 0.6667, 0.5375], ["N", 0.3333, 0.1667, 0.5375], ["N", 0.5, 0.5, 0.5375], ["N", 0.6667, 0.8333, 0.5375], ["N", 0.5, 0.0, 0.5375], ["N", 0.6667, 0.3333, 0.5375], ["N", 0.8333, 0.6667, 0.5375], ["N", 0.8333, 0.1667, 0.5375], ["Ga", 0.0, 0.5, 0.4951], ["Ga", 0.1667, 0.8333, 0.4951], ["Ga", 0.0, 0.0, 0.4951], ["Ga", 0.1667, 0.3333, 0.4951], ["Ga", 0.3333, 0.6667, 0.4951], ["Ga", 0.3333, 0.1667, 0.4951], ["Ga", 0.5, 0.5, 0.4951], ["Ga", 0.6667, 0.8333, 0.4951], ["Ga", 0.5, 0.0, 0.4951], ["Ga", 0.6667, 0.3333, 0.4951], ["Ga", 0.8333, 0.6667, 0.4951], ["Ga", 0.8333, 0.1667, 0.4951], ["N", 0.1667, 0.6667, 0.4812], ["N", 0.3333, 1.0, 0.4812], ["N", 0.1667, 0.1667, 0.4812], ["N", 0.3333, 0.5, 0.4812], ["N", 0.5, 0.8333, 0.4812], ["N", 0.5, 0.3333, 0.4812], ["N", 0.6667, 0.6667, 0.4812], ["N", 0.8333, 1.0, 0.4812], ["N", 0.6667, 0.1667, 0.4812], ["N", 0.8333, 0.5, 0.4812], ["N", 0.0, 0.8333, 0.4812], ["N", 1.0, 0.3333, 0.4812], ["Ga", 0.1667, 0.6667, 0.4389], ["Ga", 0.3333, 1.0, 0.4389], ["Ga", 0.1667, 0.1667, 0.4389], ["Ga", 0.3333, 0.5, 0.4389], ["Ga", 0.5, 0.8333, 0.4389], ["Ga", 0.5, 0.3333, 0.4389], ["Ga", 0.6667, 0.6667, 0.4389], ["Ga", 0.8333, 1.0, 0.4389], ["Ga", 0.6667, 0.1667, 0.4389], ["Ga", 0.8333, 0.5, 0.4389], ["Ga", 0.0, 0.8333, 0.4389], ["Ga", 1.0, 0.3333, 0.4389], ["N", 0.0, 0.5, 0.425], ["N", 0.1667, 0.8333, 0.425], ["N", 0.0, 0.0, 0.425], ["N", 0.1667, 0.3333, 0.425], ["N", 0.3333, 0.6667, 0.425], ["N", 0.3333, 0.1667, 0.425], ["N", 0.5, 0.5, 0.425], ["N", 0.6667, 0.8333, 0.425], ["N", 0.5, 0.0, 0.425], ["N", 0.6667, 0.3333, 0.425], ["N", 0.8333, 0.6667, 0.425], ["N", 0.8333, 0.1667, 0.425], ["Ga", 0.0, 0.5, 0.3826], ["Ga", 0.1667, 0.8333, 0.3826], ["Ga", 0.0, 0.0, 0.3826], ["Ga", 0.1667, 0.3333, 0.3826], ["Ga", 0.3333, 0.6667, 0.3826], ["Ga", 0.3333, 0.1667, 0.3826], ["Ga", 0.5, 0.5, 0.3826], ["Ga", 0.6667, 0.8333, 0.3826], ["Ga", 0.5, 0.0, 0.3826], ["Ga", 0.6667, 0.3333, 0.3826], ["Ga", 0.8333, 0.6667, 0.3826], ["Ga", 0.8333, 0.1667, 0.3826], ["N", 0.1667, 0.6667, 0.3688], ["N", 0.3333, 1.0, 0.3688], ["N", 0.1667, 0.1667, 0.3688], ["N", 0.3333, 0.5, 0.3688], ["N", 0.5, 0.8333, 0.3688], ["N", 0.5, 0.3333, 0.3688], ["N", 0.6667, 0.6667, 0.3688], ["N", 0.8333, 1.0, 0.3688], ["N", 0.6667, 0.1667, 0.3688], ["N", 0.8333, 0.5, 0.3688], ["N", 0.0, 0.8333, 0.3688], ["N", 1.0, 0.3333, 0.3688], ["H", 0.3333, 1.0, 0.3467], ["H", 0.1667, 0.1667, 0.3467], ["H", 0.3333, 0.5, 0.3467], ["H", 0.5, 0.8333, 0.3467], ["H", 0.6667, 0.6667, 0.3467], ["H", 0.6667, 0.1667, 0.3467], ["H", 0.8333, 0.5, 0.3467], ["H", 0.0, 0.8333, 0.3467], ["H", 1.0, 0.3333, 0.3467], ["Ga", 0.0056, 0.5071, 0.9971], ["Ga", 0.1644, 0.8456, 0.9981], ["Ga", 0.9935, 0.9942, 0.0019], ["Ga", 0.1759, 0.3377, 0.0024], ["Ga", 0.3334, 0.6696, 0.0034], ["Ga", 0.3379, 0.171, 0.9979], ["Ga", 0.4895, 0.4982, 0.9989], ["Ga", 0.6657, 0.8332, 0.0045], ["Ga", 0.4998, 0.9994, 0.0007], ["Ga", 0.6663, 0.3366, 0.9994], ["Ga", 0.83, 0.6652, 0.9985], ["Ga", 0.8349, 0.1663, 0.9989], ["N", 0.1666, 0.6767, 0.0127], ["N", 0.3349, 0.0033, 0.0131], ["N", 0.1652, 0.1606, 0.0132], ["N", 0.3356, 0.5074, 0.0173], ["N", 0.5018, 0.8382, 0.0163], ["N", 0.4985, 0.3343, 0.0135], ["N", 0.6667, 0.6667, 0.0142], ["N", 0.8318, 0.0031, 0.0159], ["N", 0.6683, 0.1698, 0.0122], ["N", 0.836, 0.501, 0.0126], ["N", 0.9944, 0.828, 0.0143], ["N", 0.0032, 0.3365, 0.0116], ["Ga", 0.1658, 0.6683, 0.0555], ["Ga", 0.333, 0.0002, 0.0556], ["Ga", 0.1671, 0.1653, 0.0559], ["Ga", 0.3349, 0.5013, 0.0578], ["Ga", 0.5001, 0.8341, 0.0575], ["Ga", 0.4993, 0.3333, 0.0556], ["Ga", 0.667, 0.6658, 0.0561], ["Ga", 0.8334, 0.001, 0.0572], ["Ga", 0.667, 0.1673, 0.0555], ["Ga", 0.834, 0.5005, 0.0552], ["Ga", 0.9989, 0.8315, 0.0562], ["Ga", 0.0003, 0.3342, 0.0552], ["N", 0.0, 0.5, 0.0701], ["N", 0.1667, 0.8333, 0.0701], ["N", 0.0, 0.0, 0.0701], ["N", 0.1667, 0.3333, 0.0701], ["N", 0.3333, 0.6667, 0.0701], ["N", 0.3333, 0.1667, 0.0701], ["N", 0.5, 0.5, 0.0701], ["N", 0.6667, 0.8333, 0.0701], ["N", 0.5, 0.0, 0.0701], ["N", 0.6667, 0.3333, 0.0701], ["N", 0.8333, 0.6667, 0.0701], ["N", 0.8333, 0.1667, 0.0701], ["Ga", 0.0, 0.5, 0.1125], ["Ga", 0.1667, 0.8333, 0.1125], ["Ga", 0.0, 0.0, 0.1125], ["Ga", 0.1667, 0.3333, 0.1125], ["Ga", 0.3333, 0.6667, 0.1125], ["Ga", 0.3333, 0.1667, 0.1125], ["Ga", 0.5, 0.5, 0.1125], ["Ga", 0.6667, 0.8333, 0.1125], ["Ga", 0.5, 0.0, 0.1125], ["Ga", 0.6667, 0.3333, 0.1125], ["Ga", 0.8333, 0.6667, 0.1125], ["Ga", 0.8333, 0.1667, 0.1125], ["N", 0.1667, 0.6667, 0.1263], ["N", 0.3333, 1.0, 0.1263], ["N", 0.1667, 0.1667, 0.1263], ["N", 0.3333, 0.5, 0.1263], ["N", 0.5, 0.8333, 0.1263], ["N", 0.5, 0.3333, 0.1263], ["N", 0.6667, 0.6667, 0.1263], ["N", 0.8333, 1.0, 0.1263], ["N", 0.6667, 0.1667, 0.1263], ["N", 0.8333, 0.5, 0.1263], ["N", 0.0, 0.8333, 0.1263], ["N", 1.0, 0.3333, 0.1263], ["Ga", 0.1667, 0.6667, 0.1687], ["Ga", 0.3333, 1.0, 0.1687], ["Ga", 0.1667, 0.1667, 0.1687], ["Ga", 0.3333, 0.5, 0.1687], ["Ga", 0.5, 0.8333, 0.1687], ["Ga", 0.5, 0.3333, 0.1687], ["Ga", 0.6667, 0.6667, 0.1687], ["Ga", 0.8333, 1.0, 0.1687], ["Ga", 0.6667, 0.1667, 0.1687], ["Ga", 0.8333, 0.5, 0.1687], ["Ga", 0.0, 0.8333, 0.1687], ["Ga", 1.0, 0.3333, 0.1687], ["N", 0.0, 0.5, 0.1826], ["N", 0.1667, 0.8333, 0.1826], ["N", 0.0, 0.0, 0.1826], ["N", 0.1667, 0.3333, 0.1826], ["N", 0.3333, 0.6667, 0.1826], ["N", 0.3333, 0.1667, 0.1826], ["N", 0.5, 0.5, 0.1826], ["N", 0.6667, 0.8333, 0.1826], ["N", 0.5, 0.0, 0.1826], ["N", 0.6667, 0.3333, 0.1826], ["N", 0.8333, 0.6667, 0.1826], ["N", 0.8333, 0.1667, 0.1826], ["Ga", 0.0, 0.5, 0.225], ["Ga", 0.1667, 0.8333, 0.225], ["Ga", 0.0, 0.0, 0.225], ["Ga", 0.1667, 0.3333, 0.225], ["Ga", 0.3333, 0.6667, 0.225], ["Ga", 0.3333, 0.1667, 0.225], ["Ga", 0.5, 0.5, 0.225], ["Ga", 0.6667, 0.8333, 0.225], ["Ga", 0.5, 0.0, 0.225], ["Ga", 0.6667, 0.3333, 0.225], ["Ga", 0.8333, 0.6667, 0.225], ["Ga", 0.8333, 0.1667, 0.225], ["N", 0.1667, 0.6667, 0.2388], ["N", 0.3333, 1.0, 0.2388], ["N", 0.1667, 0.1667, 0.2388], ["N", 0.3333, 0.5, 0.2388], ["N", 0.5, 0.8333, 0.2388], ["N", 0.5, 0.3333, 0.2388], ["N", 0.6667, 0.6667, 0.2388], ["N", 0.8333, 1.0, 0.2388], ["N", 0.6667, 0.1667, 0.2388], ["N", 0.8333, 0.5, 0.2388], ["N", 0.0, 0.8333, 0.2388], ["N", 1.0, 0.3333, 0.2388], ["H", 0.3333, 1.0, 0.2609], ["H", 0.1667, 0.1667, 0.2609], ["H", 0.3333, 0.5, 0.2609], ["H", 0.5, 0.8333, 0.2609], ["H", 0.6667, 0.6667, 0.2609], ["H", 0.6667, 0.1667, 0.2609], ["H", 0.8333, 0.5, 0.2609], ["H", 0.0, 0.8333, 0.2609], ["H", 1.0, 0.3333, 0.2609], ["O", 0.6794, 0.1649, 0.8141], ["O", 0.3163, 0.6031, 0.7371], ["Si", 0.7293, 0.3118, 0.8274], ["Si", 0.2856, 0.7318, 0.7343], ["O", 0.2887, 0.3708, 0.971], ["O", 0.6397, 0.8265, 0.6491], ["O", 0.663, 0.3513, 0.9588], ["O", 0.9669, 0.4529, 0.9038], ["Y", 0.6797, 0.9114, 0.7419], ["Si", 0.4694, 0.8535, 0.8433], ["O", 0.7287, 0.6256, 0.7237], ["O", 0.5361, 0.4916, 0.8089], ["O", 0.3517, 0.7423, 0.8662], ["O", 0.9695, 0.6441, 0.8495], ["O", 0.4364, 0.9825, 0.8411], ["Y", 0.54, 0.1451, 0.9253], ["O", 0.0342, 0.5386, 0.9584], ["O", 0.7951, 0.1109, 0.6492], ["Y", 0.6257, 0.7305, 0.8107], ["O", 0.1494, 0.1651, 0.9388], ["Si", 0.4954, 0.8214, 0.9508], ["O", 0.4401, 0.2291, 0.8952], ["Si", 0.8689, 0.3042, 0.8872], ["O", 0.058, 0.0355, 0.7934], ["O", 0.3747, 0.6838, 0.9653], ["O", 0.0968, 0.5304, 0.8156], ["Y", 0.4851, 0.052, 0.7132], ["O", 0.9426, 0.5981, 0.6948], ["O", 0.8196, 0.9312, 0.9171], ["O", 0.3648, 0.6815, 0.6516], ["O", 0.9225, 0.1964, 0.8862], ["O", 0.7108, 0.2311, 0.8983], ["O", 0.1258, 0.6548, 0.745], ["Si", 0.9637, 0.6242, 0.6609], ["O", 0.6864, 0.2623, 0.7135], ["Y", 0.0873, 0.4545, 0.7715], ["O", 0.5318, 0.4065, 0.6889], ["Si", 0.1917, 0.076, 0.7211], ["Si", 0.3502, 0.7906, 0.8991], ["O", 0.1073, 0.905, 0.8348], ["Si", 0.6701, 0.4973, 0.9475], ["O", 0.5176, 0.9762, 0.6461], ["Si", 0.4968, 0.2835, 0.6658], ["O", 0.1323, 0.278, 0.6462], ["O", 0.023, 0.7858, 0.7822], ["O", 0.4622, 0.8081, 0.8096], ["Si", 0.0109, 0.1771, 0.7418], ["O", 0.3068, 0.7858, 0.6995], ["Si", 0.5009, 0.3856, 0.8353], ["O", 0.154, 0.1665, 0.7445], ["O", 0.7788, 0.9312, 0.7851], ["O", 0.3648, 0.4009, 0.9155], ["Si", 0.4841, 0.3932, 0.8969], ["O", 0.3453, 0.1209, 0.7331], ["O", 0.9168, 0.938, 0.9653], ["Si", 0.0911, 0.5192, 0.9276], ["Si", 0.407, 0.5525, 0.7564], ["Si", 0.8121, 0.98, 0.9491], ["O", 0.6257, 0.9626, 0.6957], ["Si", 0.1823, 0.1721, 0.6578], ["O", 0.3828, 0.951, 0.8999], ["Si", 0.9497, 0.7806, 0.8473], ["O", 0.5327, 0.6477, 0.6949], ["O", 0.2843, 0.0211, 0.7905], ["O", 0.4573, 0.4597, 0.7371], ["O", 0.8226, 0.773, 0.8297], ["O", 0.5574, 0.5252, 0.9626], ["Si", 0.2344, 0.6761, 0.6728], ["Si", 0.237, 0.3372, 0.9378], ["Si", 0.7029, 0.2663, 0.7494], ["O", 0.3505, 0.2481, 0.6443], ["O", 0.8659, 0.392, 0.7515], ["Si", 0.5757, 0.5345, 0.7112], ["O", 0.6572, 0.0969, 0.7538], ["Y", 0.9529, 0.7113, 0.7382], ["O", 0.4975, 0.9673, 0.9602], ["O", 0.8685, 0.3675, 0.8525], ["O", 0.5064, 0.5508, 0.6426], ["Y", 0.3663, 0.2577, 0.7749], ["O", 0.0868, 0.9122, 0.7197], ["O", 0.1395, 0.523, 0.6829], ["O", 0.4869, 0.8026, 0.9165], ["O", 0.4367, 0.1295, 0.6767], ["O", 0.366, 0.1497, 0.9569], ["O", 0.9201, 0.0968, 0.8306], ["O", 0.1373, 0.9148, 0.9613], ["O", 0.6289, 0.3394, 0.6446], ["Y", 0.9243, 0.3859, 0.7012], ["O", 0.6195, 0.3429, 0.8435], ["Y", 0.3113, 0.0546, 0.8632], ["O", 0.4079, 0.8733, 0.7487], ["Si", 0.1186, 0.9305, 0.798], ["O", 0.8229, 0.6366, 0.9563], ["O", 0.207, 0.6744, 0.9151], ["Si", 0.9253, 0.0599, 0.798], ["O", 0.8883, 0.0405, 0.7274], ["O", 0.8275, 0.1259, 0.9594], ["O", 0.0956, 0.0196, 0.6425], ["O", 0.653, 0.8531, 0.9624], ["O", 0.1433, 0.7346, 0.6525], ["Si", 0.9645, 0.5185, 0.8308], ["Si", 0.6509, 0.9828, 0.6617], ["O", 0.3634, 0.2345, 0.8289], ["Y", 0.8339, 0.9869, 0.869], ["O", 0.9744, 0.1984, 0.776], ["Si", 0.5102, 0.6703, 0.6616], ["O", 0.5749, 0.2647, 0.7678], ["O", 0.2913, 0.4368, 0.7776], ["O", 0.9355, 0.4774, 0.6459], ["O", 0.5487, 0.6945, 0.7649], ["O", 0.171, 0.9876, 0.909], ["O", 0.4906, 0.4588, 0.8655], ["O", 0.144, 0.4072, 0.9307], ["O", 0.832, 0.4516, 0.8083], ["O", 0.9323, 0.8307, 0.8791], ["Si", 0.2148, 0.0589, 0.9405], ["O", 0.8795, 0.6883, 0.6453], ["Y", 0.951, 0.824, 0.9247], ["Y", 0.4857, 0.0162, 0.7913], ["O", 0.6381, 0.4816, 0.913], ["O", 0.1929, 0.1595, 0.6916], ["O", 0.0464, 0.324, 0.7278], ["O", 0.6194, 0.8707, 0.853]]}, "definitions": "The barrier for holes is the channel's valence edge less the insulator's, and that for electrons is the insulator's conduction edge less the channel's. By our own rule, the glass's valence edge passes over one filled level for every 20 anions, which in oxides usually puts it 0.2 to 0.7 eV under the highest, and with nitrogen can put it further. Its conduction edge passes over up to as many empty levels that are spread over fewer than ten atoms.", "notes_on_the_results": {"known_limit": "Against 12 measured cases on GaN and SiC, ten of this method's conduction edges were within about 0.8 eV, as often high as low. MgO's was about 3 eV too low, and that of an oxide of Al and Ti 1.5 eV too high. So a change in the barrier for electrons between insulators was no better than predicting none. "}, "run_times": ["r²SCAN and HSE06 on the channel's crystal (4 atoms): 11 s on 16 vCPUs (Intel Xeon).", "melt, quench and vibrations of the glass with PET-MAD, 6 runs (114 atoms): 1,018 to 1,078 s each on 4 vCPUs (Intel Xeon).", "r²SCAN relaxation of the glass in the DFT code, 6 runs (114 atoms): 362 to 572 s each on 16 vCPUs (AMD EPYC, Intel Xeon).", "levels of the glass in the DFT code, once with HSE06 and twice with dielectric-dependent PBE0, 6 runs (114 atoms): 192 to 746 s each on 16 vCPUs (AMD EPYC, Intel Xeon).", "melt and quench of the insulator on the channel with PET-MAD, 10 runs (291 atoms): 843 to 1,923 s each on 16 vCPUs (AMD EPYC, Intel Xeon).", "r²SCAN relaxation of the stack in the DFT code, 10 runs (381 atoms): 262 to 551 s each on 16 vCPUs (AMD EPYC, Intel Xeon)."]}